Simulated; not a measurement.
{"formula": "YSb", "space_group": "Fm-3m", "property": "the elastic constants, and the bulk, shear and Young's moduli", "method": {"name": "small strains, starting from the crystal as relaxed in optB86b-vdW", "program": "VASP 6.6.1", "run_in": "optB86b-vdW", "as_run": ["These runs relaxed the crystal again, and strained it, with the PAW file Y_sv.", "VASP strained the relaxed crystal, in optB86b-vdW."], "in_general": "The cell is strained slightly along each independent direction, its atoms are relaxed, and the elastic constants are read from the stresses, in the ground state's own method and magnetic order. The moduli are Hill's means for a dense polycrystal at 0 K. They say how a perfect crystal gives at first, and nothing of when it yields or breaks. Our DFT code, VASP or ABINIT gives the forces and stresses, and our own scripts fit the constants to them. Outside our DFT code they also relax the atoms, and they correct VASP's stress for its cutoff."}, "notes": ["VASP strained the relaxed crystal, in optB86b-vdW."], "structure": {"cell": {"a": 6.154}, "sites": [["Y", "4a", 0, 0, 0], ["Sb", "4b", 0.5, 0.5, 0.5]], "relaxed_in": "optB86b-vdW", "starting_structure": "a measured one from the Crystallography Open Database"}, "values": {"bulk_modulus_in_GPa": 64, "shear_modulus_in_GPa": 38, "Young's_modulus_in_GPa": 96}, "notes_on_the_results": {"notes": ["Elastic constants in GPa (atoms relaxed under strains of about 2%): C₁₁ = 161, C₁₂ = 16.1, C₄₄ = 24.3.", "A polycrystal, by Hill's mean: bulk modulus 64.3 GPa, shear modulus 38.3 GPa, Young's modulus 95.9 GPa, Poisson's ratio 0.25.", "These runs relaxed the crystal again, and strained it, with the PAW file Y_sv. The structure given here is from a relaxation with Y_sv_GW, and its volume is 0.1% smaller than theirs."]}, "run_times": {"this_calculation": ["VASP, optB86b-vdW single point for the elastic constants, 3 runs (2 atoms, light settings): from 18 s (9×9×9 k-mesh) to 23 s (4×4×4 k-mesh, spin-polarised) on 16 vCPUs (AMD EPYC), summing to 62 s.", "VASP, optB86b-vdW relaxation for the elastic constants, 2 runs (2 atoms, 3 steps): 53 s (9×9×9 k-mesh) and 54 s (12×12×12 k-mesh) on 16 vCPUs.", "The learned potential PET-OMat, finite-difference Hessian to precondition DFT's relaxation for the elastic constants, 3 runs (2 atoms): 1 to 11 s each on 4 vCPUs, summing to 14 s.", "VASP, optB86b-vdW relaxation in a fixed cell for the elastic constants, 2 runs (2 atoms, 19×19×19 k-mesh, 1 step): 2.4 to 2.9 min each on 16 vCPUs (AMD EPYC).", "Together these used 2.2 vCPU-hours."]}}